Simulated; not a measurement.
{"property": "hyperfine couplings of a paramagnetic defect, as ESR and ENDOR would see them", "host": "wurtzite ZnO", "formula": "ZnO", "defect": "N on a site of O next to a vacancy of O", "symbol": "N_O–v_O", "charge": 0, "spin_S": "1/2", "method": "Every coupling is calculated by DFT, and not measured, in the plane-wave PAW program VASP 6.6.1 (a patched build), with the tensors as in Szász, Hornos, Marsman and Gali (Phys. Rev. B 88, 075202). Each is under its method's name: the screened hybrid HSE06; DD-PBE0, an unscreened hybrid with a share of 1/ε∞ = 0.229 of exact exchange (with ε∞ from r²SCAN in our DFT code); the meta-GGA r²SCAN; or the GGA PBEsol. With less exact exchange a trapped carrier tends to spread further. The cell has 140 sites, on r²SCAN's lattice from our DFT code, with one mean-value k-point, a cutoff of 400 eV and the PAW files N, O and Zn_GW. The starting structure and the spin came from an earlier search over sites, shapes and spins, in r²SCAN and HSE06 in our DFT code. HSE06 relaxed it at that spin, aiming at forces under 0.05 eV/Å. Each method was then made self-consistent at that one structure and spin, from HSE06's orbitals. To show the one k-point's error, which is probably smaller in the hybrids, PBEsol was also run on a 2×2×2 Monkhorst–Pack mesh. The contact term includes VASP's perturbative term for the core's polarisation at N and O, which VASP finds with a GGA's potential in every method. It leaves out the frozen core's polarisation at Zn. The calculation is scalar-relativistic, with no spin–orbit coupling, and so has no g shift and no orbital term. It has no vibrations either. Nuclear spins, moments and abundances are from EasySpin's table, after Stone (IAEA INDC(NDS)-0658 and 0650). For Zn the quadrupole moment is from Stone's later table (INDC(NDS)-0833).", "lab_check": "For nuclei other than transition-metal guests' own, the method passed its check against 73 measured couplings of 45 centres: HSE06's median error in a coupling's size was 7%, with 65 within 30%. DD-PBE0's was 7%, r²SCAN's 10% and PBEsol's 19%. HSE06's median error in 16 measured quadrupole couplings' sizes was 8%, and 58 of 71 centres had the point group of their source's model. Signs weren't checked, and many of the measured values were read from abstracts or from others' tables. Another 8 measured centres have no finished calculation.", "known_error": "In tests in HSE06 on a few centres, the largest coupling of the atom with the most spin changed by up to 7% in a cell twice as large (5 centres, in SiC, AlN, Si₃N₄ and HfO₂), by up to 3% with a higher cutoff and finer grids (9 centres), and by under 1% when relaxed further (10). In the first two of those tests, weaker couplings changed by up to 11% and 6%. All of those were at the Γ point. For five more centres in smaller cells of InGaZnO₄, In₂O₃ and ZnO, three of them at a mean-value point, the higher cutoff and finer grids changed none by over 4%. In narrower gaps the spin reaches further, and the errors are larger: for Se⁺ in Si, in PBEsol, 512 sites on a mesh changed the nearest Si's coupling by about 20%, and a weaker one by over a factor of two. Each PAW file was tested on a few small radicals or free ions, against all-electron X2C in PySCF in the same functional, with the coupling's operator by our own code. Each isotope below has VASP's error in a for the worst test with s-like spin, and for the worst with pure p or d spin, whose a comes from polarisation alone, where there was such a test. Those errors are percentages of the all-electron HSE06 value, and a positive one lies on the side away from zero. With p or d spin, much of r²SCAN's and PBEsol's difference from HSE06 in a is this error in the core's treatment, so b and the atoms' spins compare the functionals more fairly. The field gradients weren't tested in that way. Quadrupole couplings of B, Zn, Ga, Ge and In may be somewhat off. Searching 61 defects again, with three times the random moves, found a lower state at 7 of their 183 stable charges (4%).", "definitions": "Couplings are for H = S·A·I, with the state's whole spin S, and include the sign of the isotope's magnetic moment. The isotropic part a is the contact term. The axial part b is half of the dipolar principal value of largest size, so an axial tensor has a + 2b along its axis and a − b across it. At g = 2, 28.0 MHz splits a line by 1 mT. Vzz is the electric field gradient's principal value of largest size, and η is |Vxx − Vyy|/|Vzz|. In the methods other than HSE06, b and Vzz are from the principal values whose axes lie nearest to HSE06's. An atom's spin is the net spin, in electrons, of all the space that is nearer to it than to any other atom, so a vacancy's is shared among its neighbours. The parts by angular momentum are those within its PAW sphere, which misses much of a diffuse orbital and can take in some of a neighbour's. Places are in Å from the defect's middle. They and the axes are in the Cartesian frame of the primitive cell below. A small v is a vacancy.", "notes": ["In the search this charge was never the lowest, at any Fermi level in the gap, so it would be seen only out of equilibrium, as after light or irradiation."], "structure_in_HSE06": {"in_words": "One N lies on a 4-fold site of O, with 4 Zn at 1.87 to 1.96 Å. A 4-fold site of O is empty, 3.13 Å from the N.", "atoms_as_element_x_y_z_spin": ["N 0.81 0.47 -1.26 0.07", "Zn -0.79 -0.45 -0.89 0.08", "Zn 0.81 2.31 -0.74 0.00", "Zn 2.40 -0.46 -0.73 0.00", "Zn 0.81 0.47 -3.22 0.01", "Zn -0.82 -2.38 1.90 0.19", "Zn -2.47 0.49 1.90 0.19", "Zn 0.90 0.52 1.83 0.14"]}, "spin_on_all_atoms_by_element": {"HSE06": {"N": 0.07, "O": 0.29, "Zn": 0.64}, "DD-PBE0": {"N": 0.07, "O": 0.3, "Zn": 0.63}, "r²SCAN": {"N": 0.08, "O": 0.33, "Zn": 0.59}, "PBEsol": {"N": 0.07, "O": 0.38, "Zn": 0.55}, "PBEsol on the mesh": {"N": 0.08, "O": 0.37, "Zn": 0.55}}, "isotopes": {"¹⁴N": {"I": "1", "γ/2π_MHz/T": 3.078, "Q_barn": 0.02044, "natural_abundance_percent": 99.632, "tests_on_radicals": {"with s-like spin": {"all_electron_a_in_HSE06_MHz": 127, "VASP's_error_percent": {"HSE06": 2, "r²SCAN": 13, "PBEsol": 5}}, "with pure p spin": {"all_electron_a_in_HSE06_MHz": 26.2, "VASP's_error_percent": {"HSE06": 6, "r²SCAN": 67, "PBEsol": 22}}, "VASP's_error_in_b_in_HSE06_percent": 3}}, "⁶⁷Zn": {"I": "5/2", "γ/2π_MHz/T": 2.669, "Q_barn": 0.122, "natural_abundance_percent": 4.1, "tests_on_radicals": {"with s-like spin": {"all_electron_a_in_HSE06_MHz": 577, "VASP's_error_percent": {"HSE06": -2, "r²SCAN": -1, "PBEsol": 0}}, "VASP's_error_in_b_in_HSE06_percent": 3}}, "¹⁷O": {"I": "5/2", "γ/2π_MHz/T": -5.774, "Q_barn": -0.0256, "natural_abundance_percent": 0.038, "tests_on_radicals": {"with s-like spin": {"all_electron_a_in_HSE06_MHz": -275, "VASP's_error_percent": {"HSE06": 3, "r²SCAN": 15, "PBEsol": 6}}, "with pure p spin": {"all_electron_a_in_HSE06_MHz": -58.8, "VASP's_error_percent": {"HSE06": 5, "r²SCAN": 69, "PBEsol": 19}}, "VASP's_error_in_b_in_HSE06_percent": 2}}}, "about_the_shells": "No symmetry was imposed on the runs. The approximate point group has those of the crystal's operations that keep the nearby atoms within 0.07 Å (0.2 Å in a flexible network, if its bonds match), and the main spins and their couplings within 15%, in HSE06 or on a mesh if one was run. Spins and tensors are averaged over it, since the supercell and its k-point often have less symmetry than the defect. Where they split like nuclei by more than that, the group found is too low. A shell is the nuclei of one element that lie about as far from the defect's middle and whose principal values match within about 5% of the largest, by symmetry or by chance. Its values are their mean, and its place, neighbours and axis are those of one of them. Only the defect's own atoms, those with the most spin and the most strongly coupled are given, and none that lies nearly as close to the defect's image in the next cell. The values are for one frozen structure, whose spin can be gathered on fewer atoms than ESR finds. A real centre that hops or tunnels between like distortions shows their average, and one on another of the host's sites may differ.", "approximate_point_group": "Cs", "shells": [{"nucleus": "¹⁴N", "count": 1, "role": "the defect's own", "place_Å": "0.81 0.47 -1.26", "from_the_nearest_atom_with_the_most_spin_Å": 4.55, "neighbours": "4 Zn at 1.87 to 1.96 Å", "spin_on_each_atom": {"HSE06": 0.071, "DD-PBE0": 0.071, "r²SCAN": 0.077, "PBEsol": 0.068, "PBEsol on the mesh": 0.078}, "spin_in_its_sphere_in_HSE06": {"s": 0.004, "p": 0.051}, "isotropic_a_MHz": {"HSE06": 9.87, "DD-PBE0": 9.77, "r²SCAN": 10.9, "PBEsol": 7.85, "PBEsol on the mesh": 7.83}, "core's_part_of_a_in_HSE06_MHz": -3.65, "axial_b_MHz": {"HSE06": 3.57, "DD-PBE0": 3.6, "r²SCAN": 3.79, "PBEsol": 3.05, "PBEsol on the mesh": 3.56}, "principal_values_in_HSE06_MHz": [17.0, 6.3, 6.29], "axis_of_b_in_HSE06": "-0.46 -0.27 0.85", "quadrupole_coupling_eQVzz/h_MHz": {"HSE06": 0.98, "DD-PBE0": 0.98, "r²SCAN": 0.99, "PBEsol": 0.95, "PBEsol on the mesh": 1.0}, "η_in_HSE06": 0.29}, {"nucleus": "⁶⁷Zn", "count": 2, "role": "the one with the most spin in HSE06", "place_Å": "-0.82 -2.38 1.90", "neighbours": "3 O at 1.94 to 1.95 Å", "spin_on_each_atom": {"HSE06": 0.186, "DD-PBE0": 0.183, "r²SCAN": 0.169, "PBEsol": 0.142, "PBEsol on the mesh": 0.141}, "spin_in_its_sphere_in_HSE06": {"s": 0.025, "p": 0.031, "d": 0.005}, "isotropic_a_MHz": {"HSE06": 106, "DD-PBE0": 105, "r²SCAN": 103, "PBEsol": 93.6, "PBEsol on the mesh": 93.2}, "axial_b_MHz": {"HSE06": 6.41, "DD-PBE0": 6.39, "r²SCAN": 6.18, "PBEsol": 5.18, "PBEsol on the mesh": 5.11}, "principal_values_in_HSE06_MHz": [119, 99.6, 99.4], "axis_of_b_in_HSE06": "-0.02 0.96 -0.28", "quadrupole_coupling_eQVzz/h_MHz": {"HSE06": 31.2, "DD-PBE0": 31.3, "r²SCAN": 30.9, "PBEsol": 32.5, "PBEsol on the mesh": 32.6}, "η_in_HSE06": 0.07}, {"nucleus": "⁶⁷Zn", "count": 1, "place_Å": "0.90 0.52 1.83", "from_the_nearest_atom_with_the_most_spin_Å": 3.37, "neighbours": "3 O at 1.93 to 1.98 Å", "spin_on_each_atom": {"HSE06": 0.136, "DD-PBE0": 0.134, "r²SCAN": 0.121, "PBEsol": 0.104, "PBEsol on the mesh": 0.102}, "spin_in_its_sphere_in_HSE06": {"s": 0.014, "p": 0.021, "d": 0.005}, "isotropic_a_MHz": {"HSE06": 60.4, "DD-PBE0": 59.9, "r²SCAN": 55.5, "PBEsol": 53.3, "PBEsol on the mesh": 53.1}, "axial_b_MHz": {"HSE06": 4.72, "DD-PBE0": 4.72, "r²SCAN": 4.55, "PBEsol": 3.86, "PBEsol on the mesh": 3.81}, "principal_values_in_HSE06_MHz": [69.8, 55.8, 55.5], "axis_of_b_in_HSE06": "0.84 0.49 0.22", "quadrupole_coupling_eQVzz/h_MHz": {"HSE06": 32.9, "DD-PBE0": 33.1, "r²SCAN": 32.5, "PBEsol": 33.6, "PBEsol on the mesh": 33.6}, "η_in_HSE06": 0.34}, {"nucleus": "¹⁷O", "count": 2, "place_Å": "-2.42 0.46 3.85", "from_the_nearest_atom_with_the_most_spin_Å": 1.95, "neighbours": "4 Zn at 1.95 to 1.99 Å", "spin_on_each_atom": {"HSE06": 0.028, "DD-PBE0": 0.028, "r²SCAN": 0.029, "PBEsol": 0.027, "PBEsol on the mesh": 0.028}, "spin_in_its_sphere_in_HSE06": {"s": 0.003, "p": 0.021}, "isotropic_a_MHz": {"HSE06": -24.3, "DD-PBE0": -24.3, "r²SCAN": -22.8, "PBEsol": -21.6, "PBEsol on the mesh": -20.8}, "core's_part_of_a_in_HSE06_MHz": 3.11, "axial_b_MHz": {"HSE06": -4.29, "DD-PBE0": -4.33, "r²SCAN": -4.38, "PBEsol": -3.68, "PBEsol on the mesh": -3.88}, "principal_values_in_HSE06_MHz": [-32.9, -20.1, -20.0], "axis_of_b_in_HSE06": "-0.50 0.34 0.79", "quadrupole_coupling_eQVzz/h_MHz": {"HSE06": -0.75, "DD-PBE0": -0.75, "r²SCAN": -0.74, "PBEsol": -0.8, "PBEsol on the mesh": -0.81}, "η_in_HSE06": 0.25}, {"nucleus": "¹⁷O", "count": 1, "place_Å": "0.80 0.46 3.80", "from_the_nearest_atom_with_the_most_spin_Å": 3.78, "neighbours": "4 Zn at 1.97 to 1.99 Å", "spin_on_each_atom": {"HSE06": 0.027, "DD-PBE0": 0.027, "r²SCAN": 0.028, "PBEsol": 0.027, "PBEsol on the mesh": 0.024}, "spin_in_its_sphere_in_HSE06": {"s": 0.002, "p": 0.02}, "isotropic_a_MHz": {"HSE06": -20.5, "DD-PBE0": -20.4, "r²SCAN": -18.9, "PBEsol": -17.1, "PBEsol on the mesh": -17.7}, "core's_part_of_a_in_HSE06_MHz": 3.11, "axial_b_MHz": {"HSE06": -4.17, "DD-PBE0": -4.21, "r²SCAN": -4.39, "PBEsol": -3.82, "PBEsol on the mesh": -3.32}, "principal_values_in_HSE06_MHz": [-28.8, -16.3, -16.3], "axis_of_b_in_HSE06": "0.55 0.32 0.77", "quadrupole_coupling_eQVzz/h_MHz": {"HSE06": -0.63, "DD-PBE0": -0.62, "r²SCAN": -0.62, "PBEsol": -0.65, "PBEsol on the mesh": -0.66}, "η_in_HSE06": 0.37}, {"nucleus": "¹⁷O", "count": 2, "place_Å": "-2.42 -3.25 1.26", "from_the_nearest_atom_with_the_most_spin_Å": 1.94, "neighbours": "4 Zn at 1.94 to 1.99 Å", "spin_on_each_atom": {"HSE06": 0.026, "DD-PBE0": 0.026, "r²SCAN": 0.026, "PBEsol": 0.026, "PBEsol on the mesh": 0.025}, "spin_in_its_sphere_in_HSE06": {"s": 0.002, "p": 0.018}, "isotropic_a_MHz": {"HSE06": -18.2, "DD-PBE0": -18.2, "r²SCAN": -17.3, "PBEsol": -16.2, "PBEsol on the mesh": -16.0}, "core's_part_of_a_in_HSE06_MHz": 2.91, "axial_b_MHz": {"HSE06": -3.89, "DD-PBE0": -3.94, "r²SCAN": -4.07, "PBEsol": -3.65, "PBEsol on the mesh": -3.46}, "principal_values_in_HSE06_MHz": [-26.0, -14.4, -14.3], "axis_of_b_in_HSE06": "0.46 0.88 0.10", "quadrupole_coupling_eQVzz/h_MHz": {"HSE06": -0.84, "DD-PBE0": -0.85, "r²SCAN": -0.86, "PBEsol": -0.91, "PBEsol on the mesh": -0.91}, "η_in_HSE06": 0.34}, {"nucleus": "⁶⁷Zn", "count": 1, "place_Å": "-0.79 -0.45 -0.89", "from_the_nearest_atom_with_the_most_spin_Å": 3.39, "neighbours": "1 N at 1.87 Å and 2 O at 1.96 Å", "spin_on_each_atom": {"HSE06": 0.078, "DD-PBE0": 0.077, "r²SCAN": 0.068, "PBEsol": 0.064, "PBEsol on the mesh": 0.062}, "spin_in_its_sphere_in_HSE06": {"s": -0.004, "p": 0.012, "d": 0.012}, "isotropic_a_MHz": {"HSE06": -20.4, "DD-PBE0": -20.6, "r²SCAN": -23.0, "PBEsol": -8.83, "PBEsol on the mesh": -10.7}, "axial_b_MHz": {"HSE06": 3.57, "DD-PBE0": 3.57, "r²SCAN": 3.47, "PBEsol": 2.96, "PBEsol on the mesh": 2.93}, "principal_values_in_HSE06_MHz": [-25.4, -22.6, -13.3], "axis_of_b_in_HSE06": "-0.34 -0.19 0.92", "quadrupole_coupling_eQVzz/h_MHz": {"HSE06": 44.0, "DD-PBE0": 44.1, "r²SCAN": 43.3, "PBEsol": 43.5, "PBEsol on the mesh": 43.5}, "η_in_HSE06": 0.52}, {"nucleus": "¹⁷O", "count": 2, "place_Å": "0.79 -3.24 1.25", "from_the_nearest_atom_with_the_most_spin_Å": 1.94, "neighbours": "4 Zn at 1.94 to 1.99 Å", "spin_on_each_atom": {"HSE06": 0.021, "DD-PBE0": 0.022, "r²SCAN": 0.022, "PBEsol": 0.022, "PBEsol on the mesh": 0.021}, "spin_in_its_sphere_in_HSE06": {"s": 0.002, "p": 0.016}, "isotropic_a_MHz": {"HSE06": -15.0, "DD-PBE0": -15.0, "r²SCAN": -14.1, "PBEsol": -13.5, "PBEsol on the mesh": -13.6}, "core's_part_of_a_in_HSE06_MHz": 2.48, "axial_b_MHz": {"HSE06": -3.33, "DD-PBE0": -3.38, "r²SCAN": -3.48, "PBEsol": -3.15, "PBEsol on the mesh": -3.01}, "principal_values_in_HSE06_MHz": [-21.7, -11.8, -11.7], "axis_of_b_in_HSE06": "-0.49 0.87 0.06", "quadrupole_coupling_eQVzz/h_MHz": {"HSE06": -0.91, "DD-PBE0": -0.91, "r²SCAN": -0.89, "PBEsol": -0.94, "PBEsol on the mesh": -0.95}, "η_in_HSE06": 0.17}], "agreement_between_methods": {"about": "Each is against HSE06. The overlap is 1 − Σ|s − s′|/Σ(|s| + |s′|) over all atoms, and is 1 where their spins are the same. The counts and the mean are over the shells above that have a principal value of 5 MHz or more in HSE06, and the mean is of the changes' sizes, in the principal value whose axis lies nearest to that of HSE06's largest. DD-PBE0 has nearly HSE06's share of exact exchange in this host, so their agreement is little test.", "DD-PBE0": {"overlap_of_the_atoms'_spins": 0.99, "shells_with_the_same_sign_of_a": "8 of 8", "same_strongest_shell": true, "mean_change_in_the_largest_principal_value_percent": 0}, "r²SCAN": {"overlap_of_the_atoms'_spins": 0.94, "shells_with_the_same_sign_of_a": "8 of 8", "same_strongest_shell": true, "mean_change_in_the_largest_principal_value_percent": 5}, "PBEsol": {"overlap_of_the_atoms'_spins": 0.86, "shells_with_the_same_sign_of_a": "8 of 8", "same_strongest_shell": true, "mean_change_in_the_largest_principal_value_percent": 17}}, "host_crystal": {"space_group": "P6_3mc", "primitive_cell_Å": ["3.2354 0.0000 0.0000", "-1.6177 2.8020 0.0000", "0.0000 0.0000 5.2115"], "supercell_matrix": [[2, 4, -1], [1, -3, -1], [-4, -3, -1]], "nearest_image_Å": 12.4}, "run_times": ["a rough start in PBEsol or PBEsol+U, an HSE06 relaxation, and the couplings in HSE06 and then in the three other methods, and in PBEsol on a mesh, in VASP (139 atoms): 6,551 s on 32 vCPUs (AMD EPYC)."]}